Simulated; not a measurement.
{"formula": "Ba2CuZn3Ga4", "space_group": "P-4m2", "property": "plasma frequency and Fermi velocity", "method": {"name": "r²SCAN", "program": "The DFT code and BoltzTraP2 26.3.1", "known_error": "In our tests on 28 metals, its plasma frequencies missed the measured ones by 13% in the median and were mostly too high, most of all in the magnets Fe and FeSn, at 1.7 and 2.6 times the measured."}, "notes": ["BoltzTraP2 interpolated the bands from 105 irreducible k-points. The sums over the Fermi surface are at 300 K, without spin–orbit coupling. The plasma frequency is Drude's, unscreened. All electrons are taken to have one mean free path λ, which isn't calculated. Correlations that make electrons heavier are left out."], "structure": {"cell": {"a": 4.477, "c": 10.778}, "sites": [["Ba", "2g", 0, 0.5, 0.245], ["Cu", "1a", 0, 0, 0], ["Zn", "1b", 0.5, 0.5, 0], ["Zn", "2g", 0, 0.5, 0.6311], ["Ga", "1c", 0.5, 0.5, 0.5], ["Ga", "1d", 0, 0, 0.5], ["Ga", "2g", 0, 0.5, 0.8858]], "relaxed_in": "r²SCAN", "starting_structure": "a calculated one from the Alexandria database"}, "values": {"plasma_frequency_eV": 4.57, "rms_fermi_velocity_1e5_m_per_s": 5.93, "resistivity_times_mean_free_path_1e-16_ohm_m2": 15.2, "lowest_plasma_frequency_eV": 3.68, "highest_plasma_frequency_eV": 4.95, "resistivity_times_mean_free_path_along_best_axis_1e-16_ohm_m2": 12.6, "resistivity_times_mean_free_path_along_worst_axis_1e-16_ohm_m2": 25.7}, "ground_state": {"method": "r²SCAN", "program": "dft", "energy_above_hull_meV_per_atom": 69, "magnetic_order": "none"}, "notes_on_the_results": {"notes": ["The plasma frequency is 4.95 eV in the ab plane and 3.68 along c, with a root mean square of 4.57. On their own k-mesh, these sums have 0.49 states per eV and atom at the Fermi level.", "The resistivity times λ is 12.6 × 10⁻¹⁶ Ω m² in the ab plane and 25.7 along c, with a harmonic mean of 15.2."]}, "run_times": {"this_property": ["r²SCAN single point with band energies (10 atoms, 196 k-points, bands at 50 k-points): 28 s on 4 vCPUs (AMD EPYC).", "r²SCAN single point with band energies, 2 runs (10 atoms, 196 k-points): 16 s (bands at 105 k-points) and 32 s (bands at 320 k-points) on 16 vCPUs (AMD EPYC).", "BoltzTraP2, band interpolation and Boltzmann transport, 2 runs (10 atoms, 6 bands): 8 s (50 irreducible k-points) and 9 s (105 irreducible k-points) on 4 vCPUs (AMD EPYC).", "Together these used 16 vCPU-minutes."]}}